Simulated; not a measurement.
{"formula": "AgCuZnSiTe4", "space_group": "I-4", "property": "point defect", "of": {"defect": "Al on Zn's site"}, "method": {"name": "HSE06 supercell at one k-point, with the atoms held where r²SCAN+rVV10 left them after a search in PBEsol, and corrected for its size", "program": "VASP 6.6.1, with our DFT code for the band gap and the permittivities, and pydefect 0.10.1 for the correction", "known_error": "Twenty donors' levels were 0.13 eV from measured ones on average, but the eight deeper than 0.1 eV were 0.3 off and the worst 1.2."}, "notes": ["Charges from +1 to −1 were calculated, in a supercell of 48 atoms whose images lie 11.3 Å apart. There, at one mean-value k-point, away from Γ, VASP relaxed nine defect structures with PBEsol, and then, with r²SCAN+rVV10, the best at each charge that the defect held. A relaxation stops, often at its first step in the second functional, once it is predicted to gain under 4 meV more in the first or 8 meV in the second, and that gain is counted. One that runs out of steps may have up to 50 meV left. The size correction (after Kumagai and Oba) uses a static permittivity of 11.1 to 11.9 by axis, from our DFT code's perturbation theory with r²SCAN. That functional gives this crystal a direct gap of only 0.48 eV, so the permittivity is a rough one, from a coarse k-mesh that avoids the points of high symmetry.", "Only the nearest neighbours are listed, so longer bonds may be left out.", "A shallow level's depth isn't the hybrid's own, since the model takes its mass and permittivity from the study in r²SCAN.", "The remaining notes are on the crystal's structure and ground state.", "The ground state's two gaps alone don't show whether spin–orbit coupling has inverted the bands.", "r²SCAN+rVV10 puts Cu's and Ag's filled d levels too high, so such a compound's gap is typically 0.6 to 1.1 eV too narrow, and can close.", "With spin–orbit coupling a gap in r²SCAN+rVV10 is usually too narrow, unless the bands are inverted, so it needn't be nearer the real one than the gap without."], "caution": "Some of these results are doubtful; see the notes after them.", "values": {"host_band_gap_eV": 0.98, "stable_charges": [1, 0], "further_charges_may_be_stable": true, "transition_levels": [{"charges": "+1/0", "above_valence_band_eV": 0.97, "below_conduction_band_eV": 0.01, "kind": "shallow donor"}]}, "structure": {"cell": {"a": 6.038, "c": 12.176}, "sites": [["Ag", "2a", 0, 0, 0], ["Cu", "2b", 0, 0, 0.5], ["Zn", "2c", 0, 0.5, 0.25], ["Si", "2d", 0, 0.5, 0.75], ["Te", "8g", 0.228, 0.2461, 0.6266]], "relaxed_in": "r²SCAN+rVV10", "starting_structure": "a calculated one from the Open Quantum Materials Database"}, "ground_state": {"method": "r²SCAN+rVV10", "program": "our DFT code", "energy_above_hull_meV_per_atom": 28, "magnetic_order": "none"}, "notes_on_the_results": {"notes": ["VASP then ran HSE06 on two of the defect's structures and on the perfect cell, with the atoms held. Those are the states that were stable in r²SCAN or might become so, and the hybrid hasn't tested any other charge. The valence-band top is the perfect cell's highest level, moved by r²SCAN's step from its k-point to the true top, and the gap of 1.0 eV is HSE06's by our DFT code. These values leave out spin–orbit coupling, which narrows the ground state's gap by 0.17 eV.", "As the Fermi level rises through the gap, the defect's charge goes from +1 to 0. (+1/0) is shallow: no deeper state of its electron was found, and a hydrogen-like model with a calculated band mass of 0.13 free-electron masses binds it by roughly 0.013 eV. No negative state was found to be stable in the gap.", "Counting from the valence-band top, the study from r²SCAN+rVV10's energies, in the same gap, has (+1/0) shallow, about 0.013 eV from the conduction-band bottom by a hydrogen-like model.", "At a charge of +1, it has 4 Te at 2.69 Å, where Zn had 4 Te at 2.68 Å.", "At a charge of −1 the extra electrons spread widely from each of the search's usual starting structures that settled in PBEsol, whose conduction band lies too low. So three distorted starting structures were relaxed again at a k-point where that band lies 0.37 eV higher. None gave a settled structure with those electrons localised in the gap. A DX centre isn't ruled out."]}, "run_times": {"this_property": ["Our DFT code, r²SCAN single point, 2 runs (8 atoms): 7 s (4×4×4 k-mesh) and 31 s (200 k-points) on 4 vCPUs (Intel Xeon).", "Our DFT code, r²SCAN single point with band energies, 3 runs (8 atoms): from 6 s (5×5×5 k-mesh, bands at 3 k-points) to 46 s (5×5×5 k-mesh, bands at 97 k-points) on 4 vCPUs, summing to 63 s.", "Our DFT code, HSE06 single point with band energies (8 atoms, 75 k-points, bands at 2 k-points): 2.1 min on 16 vCPUs (AMD EPYC).", "Our DFT code, HSE06 single point (8 atoms, 75 k-points): 58 s on 16 vCPUs (AMD EPYC).", "Our DFT code, r²SCAN DFPT permittivity and Born charges with their ground state (8 atoms, 4×4×4 k-mesh): 3.7 min on 16 vCPUs (AMD EPYC).", "Our DFT code, r²SCAN DFPT Γ-point phonons with their ground state (8 atoms, 4×4×4 k-mesh): 13 min on 16 vCPUs (AMD EPYC).", "pydefect, finite-size charge corrections, 9 runs: 2 to 3 s each on 4 vCPUs (AMD EPYC), summing to 20 s.", "Its runs, timed or not, include those on the perfect crystal, and the semilocal search for the defect's structures."]}}